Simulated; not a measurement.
{"formula": "K3IF8", "space_group": "I4/mmm", "property": "effective masses", "method": {"name": "r²SCAN without spin–orbit coupling or phonons, as the bare bands' conductivity masses, averaged over each edge's carriers at 300 K", "program": "The DFT code and BoltzTraP2 26.3.1"}, "notes": ["A carrier's mass is the harmonic mean over directions.", "The distance to the next band is the least at one k-point, among the states within 0.1 eV of the edge.", "Spin–orbit coupling on its heavy atoms can change the masses markedly.", "Coordinates of k are in the reciprocal axes of the conventional cell.", "The remaining notes are on the crystal's structure and ground state.", "The gap of a halide in r²SCAN is typically 25 to 35% too narrow, by our tests.", "With spin–orbit coupling a gap in r²SCAN is usually too narrow, so it needn't be nearer the real one than the gap without."], "caution": "Some of these results are doubtful; see the notes after them.", "values": {"electron_mass_mₑ": 4.1, "electron_masses_by_direction_mₑ": {"in the ab plane": 3.4, "along c": 6.5}, "electron_density_of_states_mass_mₑ": 4.9, "effective_density_of_conduction_states_at_300_K_per_cm3": 2.7e+20, "conduction_bottom_at": "zone-boundary point k = (0, 0, 1)", "distance_to_the_next_conduction_band_eV": 0.05, "hole_mass_mₑ": 10, "hole_masses_by_direction_mₑ": {"in the ab plane": 7.2, "along c": 46}, "hole_density_of_states_mass_mₑ": 14, "effective_density_of_valence_states_at_300_K_per_cm3": 1.3e+21, "valence_top_at": "zone-boundary point k = (0.5, 0.5, 0.5)", "distance_to_the_next_valence_band_eV": 0.77}, "structure": {"cell": {"a": 5.874, "c": 11.545}, "sites": [["K", "2a", 0, 0, 0], ["K", "4d", 0, 0.5, 0.25], ["I", "2b", 0, 0, 0.5], ["F", "16m", 0.2091, 0.2091, 0.3935]], "relaxed_in": "r²SCAN", "starting_structure": "a calculated one from the Open Quantum Materials Database"}, "ground_state": {"method": "r²SCAN", "program": "dft", "energy_above_hull_meV_per_atom": 20, "magnetic_order": "none"}, "notes_on_the_results": {"notes": ["The remaining notes are on the crystal's structure and ground state.", "Another structure of this formula, one built by analogy with a form of K₃ReF₈, in space group P6_3mc, lies 18 meV per atom below the crystal."], "on_the_method": {"known_error": "We have no test on bands as narrow as its electrons' and holes', whose masses depend strongly on the functional, and whose real carriers often hop as small polarons."}}, "run_times": {"this_property": ["r²SCAN single point with band energies, 2 runs (12 atoms, 75 k-points): 11 s (bands at 30 k-points) and 16 s (bands at 27 k-points) on 4 vCPUs (Intel Xeon).", "r²SCAN single point with band energies, 3 runs (12 atoms, 75 k-points): from 14 s to 35 s (both of those: bands at 320 k-points) on 16 vCPUs (Intel Xeon), summing to 68 s.", "BoltzTraP2, band interpolation and Boltzmann transport (12 atoms, 4 bands, 206 irreducible k-points): 4 s on 4 vCPUs (AMD EPYC).", "Together these used 20 vCPU-minutes."]}}